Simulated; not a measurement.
{"formula": "RbIrO4", "space_group": "C2/c", "property": "refractive index and optical absorption", "method": {"name": "r²SCAN by independent particles, moved to HSE06's gap, without excitons, local fields, phonons or spin–orbit coupling", "program": "dft", "known_error": "In our tests on 54 crystals with direct gaps over 1.2 eV, it missed the refractive index measured below the gap by 3% on average, while Abbe numbers were about a quarter too high, and absorption near the edge was often only half the measured."}, "notes": ["The onsets share the error of HSE06's gap. We have no test on such crystals, and in our tests on nine compounds of Pd, Pt or Ir without moments, none an oxide, fluoride or chloride, HSE06 missed the measured gap by 0.3 eV on average, either way.", "Coordinates of k are in the reciprocal axes of the conventional cell."], "caution": "Some of these results are doubtful; see the notes after them.", "structure": {"cell": {"a": 6.754, "b": 10.951, "c": 6.206, "beta": 107.94}, "sites": [["Rb", "4e", 0, 0.168, 0.25], ["Ir", "4e", 0, 0.5005, 0.25], ["O", "8f", 0.0038, 0.3849, 0.5266], ["O", "8f", 0.2359, 0.0375, 0.6627]], "relaxed_in": "r²SCAN", "starting_structure": "a calculated one from the Alexandria database"}, "values": {"refractive_index_at_long_wavelengths": 2.15, "electronic_permittivity": 4.62, "refractive_index_at_589_nm": 2.3, "refractive_index_at_589_nm_by_polarisation": {"along b": 2.03, "along c": 2.33, "perpendicular to the bc plane": 2.53}, "birefringence_at_long_wavelengths": 0.433, "birefringence_at_589_nm": 0.505, "abbe_number": null, "onset_of_direct_absorption_at_1_per_μm_eV": 2.02, "onset_above_band_gap_eV": 0.14, "onset_of_direct_absorption_at_10_per_μm_eV": 3.08, "direct_absorption_at_589_nm_per_μm": 2.4, "efficiency_of_an_ideal_solar_cell_0.5_μm_thick_by_direct_absorption_percent": 16.8}, "ground_state": {"method": "r²SCAN", "program": "dft", "energy_above_hull_meV_per_atom": 21, "magnetic_order": "none"}, "notes_on_the_results": {"notes": ["Every transition is moved up by 1.12 eV, which makes the least direct gap 1.90 eV, as in HSE06. The band gap in HSE06 is 1.88 eV, and without phonons nothing is absorbed between the two.", "The transition across r²SCAN's least direct gap, at a point near k = (0.08, 1, −0.36), is forbidden or nearly so: its Kane energy 2|p|²/m is under 0.01 eV. The first transition at that point whose mean Kane energy is 1 eV or more lies 2.58 eV higher.", "Some polarisation reaches 1 per μm at 2.00 eV, and each has done so by 2.97 eV. But they don't all reach it at once until 3.23 eV.", "Up to 9 eV, the mean ε₂, smoothed by 0.1 eV, has 7 peaks, of which the lowest in energy and the most prominent are 0.36 at 2.1 eV, 4.9 at 3.7 eV, 8.2 at 4.5 eV and 4.5 at 6.2 eV.", "Light of 589 nm lies above the direct gap, so the index there is the real part of a complex one, which we haven't tested and which can change fast with the wavelength. The mean index rises by 0.1400 from 656 to 486 nm, for an Abbe number of 9.3, which doesn't count, since the crystal absorbs at or near those wavelengths.", "Sunlight (AM1.5G) offers 17.5 mA/cm² above the band gap of 1.88 eV, of which a film 500 nm thick on a mirror, with no reflection at its front, absorbs 11.6. With only the radiative loss of a perfect absorber with that gap, a film's efficiency would be 16.8%. That is as uncertain as the absorption near the edge.", "The shift exceeds the gap that it corrects, so the strength of the absorption near the edge is uncertain. If p, d or f levels of Ir form a band edge, spin–orbit coupling mixes them, which can brighten a weak or forbidden transition, though not one that parity forbids, and can shrink the spread between polarisations.", "Spin–orbit coupling, which is left out, widens the least direct gap by 0.05 eV, and may move the onsets by as much.", "The remaining notes are on the crystal's structure and ground state.", "In our tests on compounds of Rh, Ir, Pd, Pt or Au with oxygen or a halogen, so narrow a gap in r²SCAN was typically 45 to 65% narrower than HSE06's, which may itself be too wide."]}, "run_times": {"this_property": ["HSE06 single point with band energies (12 atoms, 80 k-points, bands at 10 k-points): 27 s on 16 vCPUs (Intel Xeon).", "r²SCAN single point with independent-particle optics (12 atoms, 160 k-points, 80-point k-mesh for the optics, 104 bands, k·p interpolation between the k-points): 42 s on 4 vCPUs (AMD EPYC).", "r²SCAN single point with independent-particle optics (12 atoms, 160 k-points, 1 k-point for the optics, 27 empty bands): 35 s on 4 vCPUs (Intel Xeon).", "Together these used 12 vCPU-minutes."]}}